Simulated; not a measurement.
{"subject": "SnO₂ with Se on 2.08% of the O sites (1.1×10²¹ cm⁻³)", "series": ["Dopants on 2.08% of the O sites of SnO₂ (1.1×10²¹ cm⁻³)", "Se on O in SnO₂"], "host": {"name": "SnO₂", "space_group": "P4_2/mnm", "conventional_vectors_ang": {"a": [4.759, 0.0, 0.0], "b": [0.0, 4.759, 0.0], "c": [0.0, 0.0, 3.201]}, "about": "Its lattice was relaxed beforehand in our DFT code, with r²SCAN.", "conduction_edge_at": "Γ", "valence_edge_at": "Γ"}, "cell": {"about": "One neutral dopant in a periodic cell with the undoped lattice, so the dopants form an ordered array, all of them substitutional, with no pairs, clusters or compensating defects. It doesn't show whether so much can be dissolved, or how much of it would be active in a real sample. In particular, one neutral dopant can't form a negative DX centre by taking another's electron.", "formula": "Sn24O47Se", "nearest_dopants_apart_ang": 9.5, "vectors_ang": [[0.0, 9.519, 0.0], [-9.519, 0.0, 0.0], [4.759, 4.759, 9.603]]}, "structure": {"method": "r²SCAN in VASP 6.6.1 (our patched build), on a k-mesh of 3×3×3, through Γ, with our own optimiser. PBEsol first relaxed 6 starts with no symmetry in a cell of 72 atoms: the dopant on its site, with its neighbours moved out or in, with a bond broken in either of two ways, and shaken. r²SCAN then relaxed the lowest few there, each with the symmetry that it nearly had, and the best once more with no symmetry and a bond stretched. A form with less symmetry is taken only if it's lower by about 0.03 eV. In r²SCAN, a dopant whose valence differs from the replaced atom's began with a moment, and unless one is given lost it, or was lower without it. A hybrid's own relaxation, which wasn't run, might trap a carrier that this leaves free.", "site": "O site, beside 3 Sn", "point_group": "m", "keeps_the_site's_symmetry": false, "dopant's_move_ang": 0.62, "bonds_ang": ["Sn 2.374", "Sn 2.425", "Sn 2.425"], "the_replaced_atom's_bonds_ang": ["Sn 2.058", "Sn 2.067", "Sn 2.067"], "atoms_near_the_dopant_ang": ["Se 0.000 0.000 0.000", "Sn -1.074 -2.117 0.000", "Sn 1.585 0.682 1.705", "Sn 1.585 0.682 -1.705", "O 0.134 2.241 1.656", "O 0.134 2.240 -1.656", "O -2.029 -1.045 1.628", "O -2.029 -1.045 -1.628", "O 2.473 1.497 0.000", "O -2.450 1.554 0.000", "Sn -0.920 2.972 0.000", "O -0.040 -2.792 1.637", "O -0.040 -2.792 -1.637", "O 0.511 -0.304 -3.219", "O 0.511 -0.304 3.219", "O 2.920 -0.876 1.613", "O 2.920 -0.876 -1.613", "Sn -3.324 0.556 1.604", "Sn -3.324 0.556 -1.604", "Sn -0.945 -1.792 -3.198", "Sn -0.945 -1.792 3.198", "O 2.360 -3.253 0.000"], "other_forms": [{"energy_over_it_eV": 0.23, "site": "O site, beside 3 Sn", "point_group": "mm2", "keeps_the_site's_symmetry": true, "dopant's_move_ang": 0.1, "bonds_ang": ["Sn 2.337", "Sn 2.377", "Sn 2.377"]}], "notes": ["Another site or form lies close, and the other methods might prefer it."]}, "lattice_strain": {"method": "r²SCAN in VASP 6.6.1 (our patched build): the doped cell's stress, less the undoped cell's and corrected for the plane waves' cutoff and the forces left on its atoms, over the host's stiffness. This is the strain that would free the cell, to first order, averaged over the dopant's orientations. It includes the free carriers' own effect. The bands below are at the undoped lattice, and the gap's further change is the undoped host's under this strain, in r²SCAN.", "known_error": "Against measured lattices, for 17 dopants in Si, Ge, diamond, GaAs, GaSb and two oxides, the median error in the strain over the dopants' density was 0.25 Å³, or 9%, with every sign right, which passed our check. In those oxides, Nb's in SrTiO₃ was 1% too large, and Sn's in In₂O₃ 37% too small. It has no layered host.", "mean_linear_strain_percent": 0.644, "by_axis_percent": {"across c": 0.756, "along c": 0.422}, "linear_strain_over_the_dopants'_density_ang3": 5.61, "gap's_further_change_eV": -0.215}, "bands": {"method": "Each method is a self-consistent run in VASP 6.6.1 (our patched build) on the structure above, with a Gaussian smearing of 0.08 eV and no spin–orbit coupling. Our own script unfolds its orbitals by projecting them on the host's Bloch states. A doped cell's band edge is where most of the weight of the host's edge state has gone, so the dopant's own states may lie in the gap beyond it. Where the dopant splits degenerate states, an edge or valley is the mean of those that fold onto one k-point of the cell. Changes are from the same cell with no dopant, and an edge's own shift is against the mean potential at the cores of the host's atoms beyond the dopant's neighbours. A share on an atom is that of the weight within all the atoms' spheres. Carriers count as free where over half of their orbital (or 35%, if that gives a whole number of them) lies on the host's few states nearest the edge, or nearly all on its nearest dozen, and the edge itself holds some. Two filled orbitals that share one such state evenly count as one. The plane waves reach 430 eV, with the PAW files O_GW, Se_GW and Sn_d. The array folds host states near the conduction edge onto each other, and the dopant's self-consistent potential mixes them. The scattering potential is the root-mean-square matrix element between those that first become nearly level, about 1.50 eV from the edge and 0.65 Å⁻¹ apart, times the cell's volume. Where a second band is nearly level at the same wavevector, the mean includes the element with it too, which may be zero by symmetry. In the Born approximation the rate of scattering between them goes as its square. It isn't a mobility, and says nothing of scattering between other states. It's left out where the dopant mixes them strongly with further levels. Levels are from the doped cell's valence edge, and their ranges are over the k-points that were run. The dopant's own are the states with over a quarter of their weight on it, within the energies that were looked at.", "known_error": "For 11 isovalent dopants in tetrahedral hosts and In₂O₃, HSE06's change of gap, with the lattice free, always had the measured sign, and a median error of 0.02 eV, or 18% (15 to 34% in the meta-GGAs). It missed our check on the differences between one host's dopants. In our tests on F in ZnO and Al in Si, a cutoff of 620 eV with finer grids moved the meta-GGAs' change of gap, Fermi level and mass by at most 1%. For Al in 54 atoms of Si, a finer k-mesh moved HSE06's by 3%, 1% and under 1%. The array's shape matters. For 147 dopants in two shapes of cell, scaled to one concentration, r²SCAN's change of gap differed by a median of 0.012 eV (28% of it), and for one in ten by over 0.04 eV, or more than its own size.", "HSE06, a screened hybrid": {"k_mesh": "2×2×2, shifted off Γ", "spin": "It was run without spin.", "outcome": "It gives no free carriers.", "undoped_gap_eV": 2.828, "gap_change_eV": 0.191, "conduction_edge": {"shift_eV": 0.117, "weight_kept_percent": 96, "on_the_dopant_percent": 2.0}, "valence_edge": {"shift_eV": -0.074, "weight_kept_percent": 87, "on_the_dopant_percent": 0.8}, "gap_between_the_cell's_filled_and_empty_bands_at_the_k_points_run_eV": 2.025, "conduction_band_at_the_level_that_one_electron_for_each_dopant_would_reach": {"slope_over_the_undoped_band's": 1.0, "with_only_the_seven_nearest_put_down_to_the_array": 1.0, "with_the_array's_own_slowing": 0.99, "weight_kept_percent": 94, "on_the_dopant_percent": 2.0, "mostly_in_its_shell": "p", "on_the_replaced_atom_when_undoped_percent": 0.9}, "scattering_potential_for_electrons_eV_ang3": 45.0, "impurity_bands_in_the_gap": [{"mean_eV": 0.49, "range_eV": [0.43, 0.57], "filled_percent": 100, "on_the_dopant_percent": 27, "on_its_neighbours_percent": 11, "can_hold_electrons": 4}, {"mean_eV": 0.97, "range_eV": [0.94, 0.99], "filled_percent": 100, "on_the_dopant_percent": 49, "on_its_neighbours_percent": 6, "can_hold_electrons": 2}], "dopant's_own_levels": [{"shell": "p", "lies": "in the gap", "mean_eV": 0.53, "range_eV": [0.52, 0.56], "filled_percent": 100, "on_the_dopant_percent": 30}, {"shell": "p", "lies": "in the gap", "mean_eV": 0.97, "range_eV": [0.94, 0.99], "filled_percent": 100, "on_the_dopant_percent": 49}], "energies_looked_at_eV": [-1.2, 6.5], "notes": ["The cell's own gap is narrower than that between these edges, since other states lie between them."]}, "r²SCAN, a meta-GGA": {"k_mesh": "4×4×4, shifted off Γ", "spin": "It was run without spin.", "outcome": "It gives no free carriers.", "undoped_gap_eV": 1.787, "gap_change_eV": 0.21, "conduction_edge": {"shift_eV": 0.124, "weight_kept_percent": 95, "on_the_dopant_percent": 2.5}, "valence_edge": {"shift_eV": -0.085, "weight_kept_percent": 84, "on_the_dopant_percent": 1.8}, "gap_between_the_cell's_filled_and_empty_bands_at_the_k_points_run_eV": 1.325, "conduction_band_at_the_level_that_one_electron_for_each_dopant_would_reach": {"slope_over_the_undoped_band's": 1.0, "with_only_the_seven_nearest_put_down_to_the_array": 0.99, "with_the_array's_own_slowing": 0.99, "weight_kept_percent": 94, "on_the_dopant_percent": 2.1, "mostly_in_its_shell": "p", "on_the_replaced_atom_when_undoped_percent": 1.0}, "scattering_potential_for_electrons_eV_ang3": 41.0, "impurity_bands_in_the_gap": [{"mean_eV": 0.22, "range_eV": [0.16, 0.3], "filled_percent": 100, "on_the_dopant_percent": 23, "on_its_neighbours_percent": 9, "can_hold_electrons": 4}, {"mean_eV": 0.64, "range_eV": [0.61, 0.67], "filled_percent": 100, "on_the_dopant_percent": 44, "on_its_neighbours_percent": 5, "can_hold_electrons": 2}], "dopant's_own_levels": [{"shell": "p", "lies": "in the gap", "mean_eV": 0.64, "range_eV": [0.61, 0.67], "filled_percent": 100, "on_the_dopant_percent": 44}], "energies_looked_at_eV": [-1.2, 5.5], "notes": ["The cell's own gap is narrower than that between these edges, since other states lie between them."]}, "TASK, a meta-GGA made for band gaps": {"k_mesh": "4×4×4, shifted off Γ", "spin": "It was run without spin.", "outcome": "It gives no free carriers.", "undoped_gap_eV": 2.653, "gap_change_eV": 0.187, "conduction_edge": {"shift_eV": 0.107, "weight_kept_percent": 97, "on_the_dopant_percent": 1.9}, "valence_edge": {"shift_eV": -0.08, "weight_kept_percent": 84, "on_the_dopant_percent": 1.7}, "gap_between_the_cell's_filled_and_empty_bands_at_the_k_points_run_eV": 2.099, "conduction_band_at_the_level_that_one_electron_for_each_dopant_would_reach": {"slope_over_the_undoped_band's": 1.0, "with_only_the_seven_nearest_put_down_to_the_array": 1.0, "with_the_array's_own_slowing": 0.99, "weight_kept_percent": 95, "on_the_dopant_percent": 2.0, "mostly_in_its_shell": "p", "on_the_replaced_atom_when_undoped_percent": 0.9}, "scattering_potential_for_electrons_eV_ang3": 46.0, "impurity_bands_in_the_gap": [{"mean_eV": 0.3, "range_eV": [0.25, 0.37], "filled_percent": 100, "on_the_dopant_percent": 24, "on_its_neighbours_percent": 9, "can_hold_electrons": 4}, {"mean_eV": 0.71, "range_eV": [0.69, 0.74], "filled_percent": 100, "on_the_dopant_percent": 45, "on_its_neighbours_percent": 5, "can_hold_electrons": 2}], "dopant's_own_levels": [{"shell": "p", "lies": "in the gap", "mean_eV": 0.33, "range_eV": [0.31, 0.37], "filled_percent": 100, "on_the_dopant_percent": 26}, {"shell": "p", "lies": "in the gap", "mean_eV": 0.71, "range_eV": [0.69, 0.74], "filled_percent": 100, "on_the_dopant_percent": 45}], "energies_looked_at_eV": [-1.2, 6.3], "notes": ["The cell's own gap is narrower than that between these edges, since other states lie between them."]}, "LAK, a meta-GGA made for gaps and bonding": {"k_mesh": "4×4×4, shifted off Γ", "spin": "It was run without spin.", "outcome": "It gives no free carriers.", "undoped_gap_eV": 2.197, "gap_change_eV": 0.206, "conduction_edge": {"shift_eV": 0.121, "weight_kept_percent": 96, "on_the_dopant_percent": 1.9}, "valence_edge": {"shift_eV": -0.085, "weight_kept_percent": 84, "on_the_dopant_percent": 1.8}, "gap_between_the_cell's_filled_and_empty_bands_at_the_k_points_run_eV": 1.721, "conduction_band_at_the_level_that_one_electron_for_each_dopant_would_reach": {"slope_over_the_undoped_band's": 1.0, "with_only_the_seven_nearest_put_down_to_the_array": 1.0, "with_the_array's_own_slowing": 0.99, "weight_kept_percent": 94, "on_the_dopant_percent": 1.8, "mostly_in_its_shell": "p", "on_the_replaced_atom_when_undoped_percent": 0.9}, "scattering_potential_for_electrons_eV_ang3": 38.0, "impurity_bands_in_the_gap": [{"mean_eV": 0.23, "range_eV": [0.17, 0.31], "filled_percent": 100, "on_the_dopant_percent": 23, "on_its_neighbours_percent": 10, "can_hold_electrons": 4}, {"mean_eV": 0.65, "range_eV": [0.63, 0.68], "filled_percent": 100, "on_the_dopant_percent": 45, "on_its_neighbours_percent": 5, "can_hold_electrons": 2}], "dopant's_own_levels": [{"shell": "p", "lies": "in the gap", "mean_eV": 0.65, "range_eV": [0.63, 0.68], "filled_percent": 100, "on_the_dopant_percent": 45}], "energies_looked_at_eV": [-1.2, 5.9], "notes": ["The cell's own gap is narrower than that between these edges, since other states lie between them."]}, "agreement": "The methods agree on the number of free carriers. At the undoped lattice the gap widens in HSE06, r²SCAN, TASK and LAK."}, "run_times": ["PBEsol relaxation of a doped cell in VASP, 6 runs (72 atoms): 470 to 884 s each on 8 vCPUs (AMD EPYC).", "r²SCAN relaxation of a doped cell in VASP, 3 runs (72 atoms): 839 to 2,392 s each on 32 vCPUs (AMD EPYC, Intel Xeon).", "r²SCAN stress of the doped cell in VASP (72 atoms): 1,640 s on 32 vCPUs (Intel Xeon).", "r²SCAN stress of the undoped cell in VASP (72 atoms): 1,057 s on 32 vCPUs (AMD EPYC).", "r²SCAN bands of the doped cell in VASP (72 atoms): 1,031 s on 32 vCPUs (AMD EPYC).", "r²SCAN bands of the undoped cell in VASP (72 atoms): 1,164 s on 32 vCPUs (AMD EPYC).", "TASK bands of the doped cell in VASP (72 atoms): 1,324 s on 32 vCPUs (AMD EPYC).", "TASK bands of the undoped cell in VASP (72 atoms): 666 s on 32 vCPUs (AMD EPYC).", "LAK bands of the doped cell in VASP (72 atoms): 997 s on 32 vCPUs (AMD EPYC).", "LAK bands of the undoped cell in VASP (72 atoms): 1,071 s on 32 vCPUs (Intel Xeon).", "HSE06 bands of the doped cell in VASP (72 atoms): 7,444 s on 32 vCPUs (Intel Xeon).", "HSE06 bands of the undoped cell in VASP (72 atoms): 6,934 s on 32 vCPUs (AMD EPYC)."]}